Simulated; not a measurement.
{"step": "Mo(N(CH3)2)N* → Mo(N(CH3)2)* + N*", "face": "β-Mo₂N(001)", "about": "Part of a network of reactions for the thermal atomic layer deposition of Mo2N on itself. The slab was cut from the crystal at rev-vdW-DF2's lattice (a = 4.244, c = 7.987 Å), and is 10.3 Å thick, with its lowest 67% of atoms held and Mo and N outermost. In rev-vdW-DF2 it had the lowest surface energy of 12 endings with the film's own formula, of 8 low-index faces that aren't polar, each in its smallest cell. In rev-vdW-DF2's tests of this slab with Cl, CO and an adatom, a finer k-mesh than the energies' moved an energy of adsorption by up to 0.03 eV (1.3%), a wider cell (where the site was the same) by 0.01 eV (0.4%), and more held layers by 0.01 eV (0.6%), where the percentages are of those energies' mean size. In rev-vdW-DF2 3.5% of the bulk crystal's phonon modes are imaginary, down to 125i cm⁻¹, so it may distort, though this slab didn't. By that functional's static energies this ending would take up more N wherever the film is stable, so a lone fragment here binds to a face that would probably be partly covered. Vibrations are taken on a rigid slab, so by the reduced mass the stretch of a bond to one of its N, other than H's, can be a quarter or more too low. The film is taken to be this form of the crystal, though it may grow in another, or be amorphous.", "method": "Plane-wave PAW DFT in our DFT code. rev-vdW-DF2 made the structures and vibrations, from starts that learned potentials proposed, and r²SCAN+rVV10, optB88-vdW and RPBE are single points on those structures. optB88-vdW is close kin to rev-vdW-DF2, so their agreement shows little, and RPBE has no dispersion, so it binds large fragments too weakly. A star marks what is adsorbed. Each fragment is alone in its cell on a clean face, where a film that grows is crowded and rough. Energies are electronic, with no zero-point energy unless they say so. The slab is Mo72N36, with its lowest 72 atoms held, in a cell of 1.08 nm² by 27.5 Å, with a dipole correction. Its k-mesh is 2×2 shifted for structures and 3×3 shifted for energies, which are extrapolated from a Gaussian smearing of 0.2 eV. Each energy had a search for lower electronic states. rev-vdW-DF2's also tested for a magnet, and the other methods have spin only where it found one. Wavenumbers are with the slab held still, so by the reduced mass the stretch of a bond to one of its atoms is too low, by up to about half where that atom is much the lighter. Reactants and products are each at their lowest found, and apart, from runs that aren't among those timed here. Atoms count as bonded within 1.22 times the sum of their covalent radii plus 0.1 Å, and hollows of different stacking aren't told apart.", "search": "The learned potential PET-MAD began 18 scans and 40 guesses with the bonds half made, and refined the lowest, which it also tried at 24 other places. Another learned potential climbed from 32 copies of the lowest tops. DFT tried 3 of the lowest paths, and a lower one may exist. Moves between sites and conformers are taken to be faster than the step. One calculator jumped between all these structures, which is the likely cause of any warning on its trajectory's energy.", "known_errors": ["Against 15 barriers of small molecules on Ru, Rh, Ir and NiAl, derived from measurements (three are those of functionals that match molecular beams, one of them RPBE), the mean absolute error was 0.41 eV (46% of the mean size) in rev-vdW-DF2, 0.50 (55%) in r²SCAN+rVV10, 0.35 (39%) in optB88-vdW and 0.16 (18%) in RPBE. On average rev-vdW-DF2 put the 7 from the gas 0.56 eV (77%) too low, the 5 splittings on the surface 0.29 eV (31%) too low and the 3 recombinations 0.28 eV (22%) too high. In rev-vdW-DF2, 29 differences between them of over 0.2 eV (0.87 on average) were 58% off, and 86% had the right sign. So rev-vdW-DF2 missed our pass mark (0.2 eV and 25%, with differences under 50% off and 85% right in sign). RPBE met it. Trends between faces are barely tested. No measured case had a halogen, a precursor or a large ligand, or was on Mo or a silicide.", "In all 26 whole reactions that were checked against tabulated enthalpies (of metal halides, carbonyls and RuO₄), all four methods put the way from the gaseous precursor to the film too far uphill, by a mean 1.6 to 1.9 eV a molecule (47% to 57% of the mean size). Their spread doesn't show this error, and how it's shared among the steps is unknown.", "A random 162 steps were searched again on PET-MAD alone, about three times as hard and from another seed. In rev-vdW-DF2 its top was over 0.1 eV lower (about 14% of a typical barrier) in 24, and that much higher in 11. Only 10 of the lower ones were converged saddles that lead to the products, and those were at most 0.5 eV lower.", "As a test of the program alone, VASP made r²SCAN+rVV10 single points on the same structures for 1099 steps of smaller fragments without spin. Its barriers differed from our DFT code's by a mean 0.004 eV (0.6% of their mean size), and by at most 0.03."], "outcome": "The top is a saddle that was converged on DFT's forces, with a negative curvature along its mode. DFT relaxations from its two sides gave the structures before and after it. Those could stop at 0.05 eV/Å, so either may be a shelf and no true minimum.", "top_above_the_reactants_eV": {"rev-vdW-DF2": 1.2, "r²SCAN+rVV10": 1.32, "optB88-vdW": 1.21, "RPBE": 1.43, "range": "0.23 eV, 18% of their mean size (0.12 eV without RPBE)"}, "reaction_energy_eV": {"rev-vdW-DF2": 0.46, "r²SCAN+rVV10": 0.63, "optB88-vdW": 0.46, "RPBE": 0.64, "range": "0.18 eV, 33% of their mean size (0.17 eV without RPBE)", "signs": "agree"}, "rates": {"about": "By transition-state theory, at kT/h over the highest in free energy of the top and the two sides, with no tunnelling, diffusion or count of equivalent paths. Where two fragments meet, a constant is per site, and is to be multiplied by both coverages. The adsorbate's atoms vibrate harmonically on a rigid slab, with imaginary modes and those under 50 cm⁻¹ raised to that, which understates the entropy of what is loosely bound.", "°C": [200, 300, 400], "forward": {"rev-vdW-DF2_zero_point_change_to_the_top_eV": -0.04, "rev-vdW-DF2_prefactor_over_the_top_at_300_°C_per_s": "5.7e+12", "log10_rate_constant_per_s": {"rev-vdW-DF2": [0.4, 2.6, 4.1], "r²SCAN+rVV10": [-0.9, 1.5, 3.2], "optB88-vdW": [0.3, 2.5, 4.1], "RPBE": [-2.0, 0.6, 2.4], "range": [2.4, 2.0, 1.7], "range_without_RPBE": [1.3, 1.1, 0.9]}}, "backward": {"rev-vdW-DF2_zero_point_change_to_the_top_eV": -0.03, "rev-vdW-DF2_prefactor_over_the_top_at_300_°C_per_s": "4.8e+12", "log10_rate_constant_per_s": {"rev-vdW-DF2": [5.1, 6.4, 7.4], "r²SCAN+rVV10": [5.6, 6.8, 7.7], "optB88-vdW": [5.0, 6.3, 7.3], "RPBE": [4.5, 6.0, 7.0], "range": [1.1, 0.8, 0.7], "range_without_RPBE": [0.6, 0.5, 0.4]}}}, "in_rev-vdW-DF2": {"apart": {"Mo(N(CH3)2)N*": "Mo to 4 Mo; N to 1 Mo (×2)", "Mo(N(CH3)2)*": "Mo to 4 Mo; N to 1 Mo", "N*": "N to 4 Mo"}, "along_the_path": {"before": {"eV_against_the_top_on_the_structures_mesh": -0.49, "parting_Mo1–N11_Å": 2.15, "bonded": "Mo to 3 Mo and 1 N; N to 1 Mo; N to 4 Mo"}, "top": {"eV_against_the_top_on_the_structures_mesh": 0.0, "parting_Mo1–N11_Å": 2.77, "bonded": "Mo to 3 Mo and 1 N; N to 1 Mo; N to 4 Mo"}, "after": {"eV_against_the_top_on_the_structures_mesh": -0.41, "parting_Mo1–N11_Å": 3.87, "bonded": "Mo to 4 Mo and 1 N; N to 1 Mo; N to 4 Mo"}}, "at_the_top": {"bonds_to_the_slab_Å": {"Mo1–N(s)": [1.98], "Mo1–Mo(s)": [2.31, 2.6, 3.08], "N6–Mo(s)": [2.2], "N11–Mo(s)": [2.09, 2.18, 2.2, 2.25]}, "own_bonds_Å": {"Mo1–N6": 2.12, "C2–N6": 1.47, "N6–C7": 1.47}, "bader_charge_e": -1.09, "bader_charges_e": {"Mo1": 0.71, "C2": 0.29, "N6": -1.09, "C7": 0.29, "N11": -1.28}, "work_function_eV": {"clean": 4.15, "with_it": 3.5}, "d_band_centre_of_the_bonded_atoms_when_clean_eV": -0.31, "largest_move_of_a_slab_atom_Å": 0.32, "wavenumbers_cm-1": "53i 72 113 135 172 179 211 241 250 272 284 313 388 431 504 904 1000 1057 1108 1111 1192 1362 1393 1411 1424 1428 1438 2817 2857 2897 2913 2977 2995", "structure_Å": "Mo1 0.00 0.00 1.54; C2 -2.71 -0.51 2.87; H3 -2.82 0.54 2.56; H4 -3.69 -1.00 2.72; H5 -2.48 -0.55 3.95; N6 -1.67 -1.18 2.08; C7 -1.52 -2.56 2.56; H8 -2.45 -3.14 2.36; H9 -0.67 -3.05 2.07; H10 -1.36 -2.58 3.66; N11 2.53 0.66 0.62; Mo(s) 1.24 -0.89 -0.20; N(s) -0.47 0.94 -0.15; Mo(s) 1.33 2.14 -0.24; Mo(s) -1.82 -0.89 -0.10; Mo(s) 4.06 2.07 -0.24; Mo(s) 4.04 -0.68 -0.25"}}, "run_times": ["a search for a fragment's poses with the learned potential PET-MAD (119 atoms): 772 s on 16 vCPUs (AMD EPYC).", "a search for a step's saddles with the learned potential PET-MAD (119 atoms): 2,198 s on 16 vCPUs (AMD EPYC).", "rev-vdW-DF2 search for a saddle and its ends in our DFT code, with the learned potential PET-MAD choosing the steps, 2 runs (119 atoms): 707 to 4,211 s each on 16 vCPUs (AMD EPYC, Intel Xeon).", "rev-vdW-DF2 relaxation of a slab in our DFT code (108 atoms): 56 s on 16 vCPUs (AMD EPYC).", "rev-vdW-DF2 single point on a slab in our DFT code, with a search for lower electronic states, 3 runs (108 to 119 atoms): 31 to 1,487 s each on 16 vCPUs (AMD EPYC, Intel Xeon).", "r²SCAN+rVV10 single point on a slab in our DFT code, with a search for lower electronic states, 2 runs (108 to 119 atoms): 227 to 238 s each on 16 vCPUs (AMD EPYC).", "optB88-vdW single point on a slab in our DFT code, with a search for lower electronic states, 2 runs (108 to 119 atoms): 94 to 95 s each on 16 vCPUs (AMD EPYC, Intel Xeon).", "RPBE single point on a slab in our DFT code, with a search for lower electronic states, 2 runs (108 to 119 atoms): 87 to 122 s each on 16 vCPUs (Intel Xeon).", "searches for saddles and their ends with a learned potential, and not DFT (119 atoms): 42 s on one shared H100.", "rev-vdW-DF2 force constants of an adsorbate by finite differences in our DFT code, 2 runs (119 atoms): 797 to 1,162 s each on 16 vCPUs (AMD EPYC, Intel Xeon)."]}